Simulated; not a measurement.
{"formula": "K6EuBr8", "space_group": "Fm-3m", "property": "refractive index and optical absorption", "method": {"name": "r²SCAN+rVV10 by independent particles, moved to HSE06's gap, without excitons, local fields, phonons or spin–orbit coupling", "program": "dft", "known_error": "We have no test on magnets, and in our tests on 54 other crystals with direct gaps over 1.2 eV, it missed the refractive index measured below the gap by 3% on average."}, "notes": ["The onsets share the error of HSE06's gap. In our tests on three rock-salt chalcogenides of divalent europium, HSE06's gap was 1 to 1.5 eV narrower than the measured one, and we have no test on its other compounds.", "The remaining notes are on the crystal's structure and ground state.", "r²SCAN can make the volume of a compound of divalent Eu 5% too small.", "r²SCAN puts europium's filled 4f states too high, so the real gap may be much wider than r²SCAN's.", "r²SCAN+rVV10 can choose the wrong magnetic order, or give one to a crystal that really has none."], "caution": "Some of these results are doubtful; see the notes after them.", "values": {"refractive_index_at_long_wavelengths": 1.57, "electronic_permittivity": 2.47, "refractive_index_at_589_nm": 1.59, "abbe_number": 40, "onset_of_direct_absorption_at_1_per_μm_eV": 3.94, "onset_above_band_gap_eV": 0.75, "onset_of_direct_absorption_at_10_per_μm_eV": 7.65, "direct_absorption_at_589_nm_per_μm": 0, "efficiency_of_an_ideal_solar_cell_0.5_μm_thick_by_direct_absorption_percent": 0.3}, "structure": {"cell": {"a": 13.056}, "sites": [["K", "24d", 0, 0.25, 0.25], ["Eu", "4a", 0, 0, 0], ["Br", "8c", 0.25, 0.25, 0.25], ["Br", "24e", 0.2312, 0, 0]], "relaxed_in": "r²SCAN+rVV10", "starting_structure": "a guess, made by putting other elements into another crystal's structure, and relaxing or resizing it with learned potentials"}, "ground_state": {"method": "r²SCAN+rVV10", "program": "dft", "energy_above_hull_meV_per_atom": 18, "magnetic_order": "ferromagnetic", "kind_of_order_is_decided_in_this_method": false}, "notes_on_the_results": {"notes": ["Every transition is moved up by 2.01 eV, which makes the least direct gap 3.20 eV, as in HSE06. That is also its band gap.", "The transition across r²SCAN+rVV10's least direct gap, at Γ, is weak: its Kane energy 2|p|²/m is 0.03 eV, as a mean over polarisations. That is summed over the 3 transitions within about 0.03 eV of the lowest. No transition at that point up to 3.0 eV higher has a mean Kane energy of 1 eV.", "Direct absorption that is under 1 per μm, but can still matter in a thick piece, begins at the least direct gap of 3.20 eV.", "Up to 10 eV, the mean ε₂, smoothed by 0.1 eV, has peaks of 0.51 at 4.2 eV and 0.16 at 6.7 eV.", "Sunlight (AM1.5G) offers 1.1 mA/cm² above the band gap of 3.20 eV, of which a film 500 nm thick on a mirror, with no reflection at its front, absorbs 0.1. With only the radiative loss of a perfect absorber with that gap, a film's efficiency would be 0.3%. That is as uncertain as the absorption near the edge.", "The shift exceeds the gap that it corrects, so the strength of the absorption near the edge is uncertain. Where that absorption is strong, the index is uncertain too, even at long wavelengths. In a magnet one shift for all transitions is crude, and those within an ion's own shell, which colour many such crystals, are missing. r²SCAN+rVV10 misplaces the f levels of Eu, so the transitions from or to them are unreliable.", "The remaining notes are on the crystal's structure and ground state.", "The magnetic order is undecided, since the lowest states are too close to rank with confidence. The spins lie 9.2 Å or more apart and hardly couple, so they would be paramagnetic at all but the lowest temperatures."]}, "run_times": {"this_property": ["HSE06 single point with band energies (15 atoms, 16 k-points, bands at 2 k-points, spin-polarised): 43 s on 16 vCPUs (Intel Xeon).", "r²SCAN+rVV10 single point with independent-particle optics (15 atoms, 4×4×4 k-mesh, 173 bands, k·p interpolation between the k-points, spin-polarised): 1.8 min on 4 vCPUs (Intel Xeon).", "r²SCAN+rVV10 single point with independent-particle optics (15 atoms, 4×4×4 k-mesh, 1 k-point for the optics, 38 empty bands, spin-polarised): 42 s on 16 vCPUs (Intel Xeon).", "Together these used 30 vCPU-minutes."]}}